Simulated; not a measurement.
{"formula": "LiGdS2", "space_group": "R-3m", "property": "electric field gradients and quadrupole couplings", "method": {"name": "r²SCAN", "program": "dft", "known_error": "In our tests on 74 crystals, none a known magnet or with a U, 83 quadrupole couplings lay typically 10% from the measured ones, but small ones can be far off, and in four salts with nearly degenerate d orbitals Fe's Mössbauer splittings were mostly 1.6 to 3 times too large."}, "notes": ["The gradients are for atoms at rest. Vzz is the tensor's principal value of largest size. A coupling is the size of eQVzz/h, for the isotope's tabulated quadrupole moment Q (Stone, IAEA, INDC(NDS)-0833, 2021).", "Spin–orbit coupling is left out, which can move the gradients at and beside Gd. In our tests it moved some heavy elements' by next to nothing, and Bi's in Bi₂Se₃ by over half.", "The gradient at Gd is less sure than the known error says: in our tests on three metals, Gd's was 0.4 to 1.6 times the measured one.", "The gradients are those of the magnetic state, whose order, uneven filling of the orbitals or slight distortion can give a site a gradient or an asymmetry that the structure's symmetry forbids. Where it makes a site's atoms differ, the largest is given. An NQR line leaves out the hyperfine field of that order, which would split it.", "The remaining notes are on the crystal's structure and ground state.", "The gap in r²SCAN is typically 20 to 30% too narrow, by our tests.", "r²SCAN can choose the wrong magnetic order, or give one to a crystal that really has none."], "values": {"sites": {"Li": {"Vzz_1e21_V_per_m2": 0.026, "asymmetry": 0.0, "Vzz_axis": "along c", "isotope": "7Li", "quadrupole_coupling_size_MHz": 0.025, "highest_NQR_line_MHz": 0.013}, "Gd": {"Vzz_1e21_V_per_m2": 2.73, "asymmetry": 0.02, "isotope": "155Gd", "quadrupole_coupling_size_MHz": 84.0, "highest_NQR_line_MHz": 42.0}, "S": {"Vzz_1e21_V_per_m2": -0.3, "asymmetry": 0.02, "isotope": "33S", "quadrupole_coupling_size_MHz": 0.503, "highest_NQR_line_MHz": 0.251}}}, "structure": {"cell": {"a": 3.955, "c": 18.542}, "sites": [["Li", "3a", 0, 0, 0], ["Gd", "3b", 0, 0, 0.5], ["S", "6c", 0, 0, 0.2504]], "relaxed_in": "r²SCAN", "starting_structure": "a calculated one from the Materials Project"}, "ground_state": {"method": "r²SCAN", "program": "dft", "energy_above_hull_meV_per_atom": 0, "magnetic_order": "antiferromagnetic"}, "run_times": {"this_property": ["r²SCAN single point with electric field gradients (8 atoms, 250 k-points, spin-polarised): 5 s on 16 vCPUs (AMD EPYC)."]}}